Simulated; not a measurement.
{"material": "amorphous In₁₉Se₈₁", "nominal_atomic_percent": {"In": 19.0, "Se": 81.0}, "how_its_cells_were_made": "A learned potential (a NEP) cooled 6 melts of about 100 atoms (starting temperature 1200 K) at 0.7 K/ps, under 0.3 GPa, and another, PET-MAD, annealed them. VASP, in r²SCAN+rVV10 without spin, then relaxed each glass's atoms and volume at 0 K. The melts were cooled under a load, which was chosen to bring six trial glasses near their measured densities. So fast a quench leaves more disorder than a real glass has, and the composition may really crystallise or unmix.", "cell": "Number 3 of 6. One cell's values scatter about the glass's.", "atoms_in_the_cell": {"In": 20, "Se": 83}, "structure": {"method": "A learned potential's quench, last relaxed in r²SCAN+rVV10 by our DFT code.", "cubic_cell_side_angstrom": 14.528, "positions_angstrom": {"In": [[4.79, 3.52, 1.15], [6.94, 3.38, 4.23], [6.25, 0.2, 1.75], [12.85, 8.49, 11.32], [12.57, 3.2, 8.77], [5.8, 8.48, 7.34], [6.45, 11.76, 9.47], [6.32, 7.39, 10.58], [7.55, 5.48, 13.76], [11.15, 5.14, 12.04], [0.33, 5.04, 11.54], [3.43, 2.29, 4.23], [3.98, 5.2, 12.32], [0.15, 2.31, 5.96], [8.7, 4.69, 8.31], [10.65, 2.76, 5.58], [10.71, 11.42, 10.57], [1.88, 3.13, 8.95], [9.55, 9.11, 13.55], [2.61, 6.94, 9.31]], "Se": [[8.35, 9.15, 4.46], [12.55, 10.95, 8.77], [5.82, 3.46, 13.31], [14.48, 1.37, 8.48], [7.73, 10.74, 12.6], [12.81, 4.16, 6.24], [2.61, 8.68, 5.38], [3.7, 7.02, 6.73], [4.12, 1.1, 8.67], [5.04, 0.98, 10.83], [3.13, 9.44, 14.19], [14.13, 8.88, 0.98], [12.37, 0.21, 5.36], [1.72, 12.73, 4.75], [11.62, 7.98, 9.09], [1.82, 7.48, 3.59], [11.14, 11.53, 6.97], [11.74, 10.42, 12.73], [9.4, 13.83, 14.35], [11.92, 8.95, 4.42], [14.32, 3.95, 1.96], [11.09, 5.62, 9.3], [12.8, 14.3, 13.5], [2.18, 0.33, 5.7], [2.24, 3.12, 11.54], [10.04, 7.96, 5.58], [0.47, 9.89, 10.8], [0.55, 11.8, 6.5], [4.1, 11.86, 2.51], [5.77, 1.24, 5.35], [2.12, 7.07, 11.9], [2.44, 3.67, 6.41], [1.0, 9.13, 8.62], [10.71, 1.51, 1.81], [10.87, 12.24, 2.96], [11.38, 13.92, 7.23], [9.5, 11.8, 1.13], [14.23, 10.17, 2.98], [2.56, 12.65, 11.37], [0.69, 2.17, 3.31], [2.86, 5.26, 0.41], [7.94, 5.87, 1.78], [12.88, 0.58, 1.19], [6.52, 7.84, 4.52], [12.85, 3.18, 11.41], [8.95, 2.45, 11.4], [0.44, 5.46, 8.88], [7.32, 3.82, 10.37], [8.42, 10.11, 10.4], [8.68, 4.69, 5.62], [3.79, 1.16, 1.74], [5.85, 2.24, 7.49], [9.93, 13.88, 10.7], [6.25, 12.52, 3.11], [4.88, 9.52, 9.68], [14.52, 6.32, 4.66], [10.17, 2.25, 8.17], [8.83, 13.84, 6.27], [7.88, 7.36, 8.44], [13.49, 7.98, 5.89], [9.31, 0.52, 4.45], [4.76, 5.39, 9.65], [5.66, 7.28, 13.08], [13.15, 12.19, 2.35], [4.26, 11.41, 0.15], [0.2, 0.8, 12.6], [0.85, 10.17, 14.05], [13.13, 6.56, 13.03], [10.24, 6.3, 1.57], [10.29, 8.65, 1.44], [4.78, 4.66, 3.55], [1.88, 13.77, 13.32], [7.63, 2.37, 1.97], [2.35, 10.91, 7.89], [4.89, 13.21, 11.42], [9.13, 6.96, 12.14], [6.16, 10.66, 5.93], [9.59, 3.52, 13.43], [5.45, 12.51, 7.16], [11.24, 3.41, 3.0], [7.15, 14.06, 13.87], [8.11, 13.94, 9.27], [1.1, 3.7, 0.06]]}}, "density": {"method": "The volume that VASP's r²SCAN+rVV10 gave after the learned potential's quench.", "known_error": "It was about 4% under the measured density in 32 chalcogenide glasses and films.", "g_per_cm3": 4.79}, "thermal_conductivity": {"method": "Calculated by the harmonic theory of Allen and Feldman, in r²SCAN+rVV10 without spin, by our plane-wave PAW DFT code. That relaxed the cell's atoms again at its volume, to 0.003 eV/Å, and found its force constants by perturbation theory, at 300 eV and Γ. They were interpolated to 4×4×4 wavevectors. The long-ranged forces of the Born charges are left out in this cell, where the filled and empty levels at that k-point, which may be a defect's, lie within 0.5 eV, and the levels there are smeared by 0.05 eV. A mode's diffusivity sums its couplings to the others by the heat flux, and we gave that sum's delta function a Gaussian's standard deviation of 0.35 meV, which is four spacings of the lower half of the modes. The modes have Bose–Einstein statistics, and the structure is frozen at every temperature. Anharmonicity, the long free paths of sound waves, any electrons' heat and a film's interfaces are left out.", "known_error": "It usually reads low, and it failed its check on changes. For about 35 chalcogenide glasses and films at room temperature, it gave a median of about 0.75 of the measured value, and 0.6 to 1.15 for eight in ten. Most bulk selenides read about 0.7, as did Ge₂Sb₂Te₅, the best-measured film, while one laboratory's films and two Te-rich glasses mostly read high. It followed the changes among bulk Ge–Ga–Se glasses, but among like tellurides it did worse than assuming none. Other temperatures are unchecked, and many such glasses soften or crystallise below 600 K.", "at_300_k_w_per_m_k": 0.152, "along_x_y_and_z_at_300_k_w_per_m_k": [0.186, 0.133, 0.138], "by_temperature_w_per_m_k": {"100 K": 0.139, "150 K": 0.147, "200 K": 0.15, "250 K": 0.151, "300 K": 0.152, "400 K": 0.153, "500 K": 0.153, "600 K": 0.154}}, "run_times": ["r²SCAN+rVV10 relaxation, perturbation theory and Allen–Feldman sums in our DFT code (103 atoms): 1,123 s on 16 vCPUs (AMD EPYC)."]}